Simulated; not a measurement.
{"formula": "SiO2", "space_group": "C2/c", "property": "point defect", "of": {"defect": "P on Si's site", "site": ["Si", "8f", 0.216, 0.4081, 0.4588]}, "method": {"name": "HSE06 supercell at one k-point, with the atoms held where r²SCAN left them after a search in PBEsol, and corrected for its size", "program": "VASP 6.6.1, with our DFT code for the band gap and the permittivities, and pydefect 0.10.1 for the correction"}, "notes": ["Only the nearest neighbours are listed, so longer bonds may be left out.", "The remaining notes are on the crystal's structure and ground state.", "The measured crystal that matches it was made under high pressure, and may be only metastable at normal pressure.", "A real form can lie above another if it is made at high pressure or temperature. DFT can also misrank two forms, as r²SCAN puts rutile above anatase, and hcp Co above bcc.", "The gap in r²SCAN is typically 20 to 30% too narrow, by our tests."], "caution": "Some of these results are doubtful; see the notes after them.", "structure": {"cell": {"a": 7.148, "b": 12.396, "c": 7.134, "beta": 119.56}, "sites": [["Si", "8f", 0.1822, 0.1415, 0.0725], ["Si", "8f", 0.216, 0.4081, 0.4588], ["O", "4c", 0.25, 0.25, 0], ["O", "4e", 0, 0.3659, 0.25], ["O", "8f", 0.0759, 0.1261, 0.5606], ["O", "8f", 0.209, 0.4617, 0.977], ["O", "8f", 0.2343, 0.3536, 0.6721]], "relaxed_in": "r²SCAN", "starting_structure": "a measured one from the Crystallography Open Database"}, "values": {"host_band_gap_eV": 7.71, "stable_charges": [1, -1], "transition_levels": [{"charges": "+1/-1", "above_valence_band_eV": 6.01, "below_conduction_band_eV": 1.69}]}, "ground_state": {"method": "r²SCAN", "program": "our DFT code", "energy_above_hull_meV_per_atom": 14, "magnetic_order": "none"}, "notes_on_the_results": {"notes": ["Charges from +1 to −1 were calculated, in a supercell of 96 atoms whose images lie 11.3 Å apart. There, at one mean-value k-point, away from Γ, VASP relaxed 13 defect structures with PBEsol, and then, with r²SCAN, the best at each charge that the defect held. A relaxation stops, often at its first step in the second functional, once it is predicted to gain under 4 meV more in the first or 8 meV in the second, and that gain is counted. One that runs out of steps may have up to 50 meV left. The size correction (after Kumagai and Oba) uses a static permittivity of 5.0 to 5.2 by axis. Of two sites it is on the one that is lowest at a charge of +1, by 0.06 eV in PBEsol. Its other charges were started only there, and on another site its levels may differ.", "VASP then ran HSE06 on three of the defect's structures and on the perfect cell, with the atoms held. Those are the states that were stable in r²SCAN or might become so, and the hybrid hasn't tested any other charge. The valence-band top is the perfect cell's highest level, moved by r²SCAN's step from its k-point to the true top, and the gap of 7.7 eV is HSE06's by our DFT code.", "As the Fermi level rises through the gap, the defect's charge goes from +1 to −1. (+1/−1) lies 6.01 eV above the valence-band top and 1.69 eV below the conduction-band bottom. It takes more than one electron at once (negative U), and there the charge 0 lies 0.39 eV higher.", "Counting from the valence-band top, the study from r²SCAN's energies, in the same gap, has (+1/−1) at 5.97 eV.", "At a charge of +1, it has 4 O at 1.54 Å, where Si had 4 O at 1.62 Å. At a charge of −1, it has 3 O at 1.62 Å, where Si had 4 O at 1.62 Å (of which 1 O is now 2.50 Å away), and one O atom has moved 1.1 Å away from the defect's site.", "HSE06 often makes so wide a gap too narrow, by a few tenths of an eV or, in the widest, by over 2 eV, so levels may lie further from one edge or both than is given, and one just inside the true gap may be missed.", "The remaining notes are on the crystal's structure and ground state.", "The crystal lies 14 meV per atom above another structure of this formula, a measured one (COD 9005017) in space group P3_221."], "on_the_method": {"known_error": "Twenty donors' levels were 0.13 eV from measured ones on average, but the eight deeper than 0.1 eV were 0.3 off and the worst 1.2."}}, "run_times": {"this_property": ["Our DFT code, r²SCAN single point (24 atoms, 40 k-points): 9 s on 4 vCPUs (Intel Xeon Platinum 8488C).", "Our DFT code, HSE06 single point with band energies (24 atoms, 3×3×3 k-mesh, bands at 1 k-point): 50 s on 16 vCPUs (Intel Xeon).", "Our DFT code, r²SCAN single point with band energies (24 atoms, 4×4×4 k-mesh, bands at 4 k-points): 15 s on 4 vCPUs (Intel Xeon 6975P-C).", "Our DFT code, r²SCAN DFPT Γ-point phonons, permittivity and Born charges with their ground state (24 atoms, 40 k-points, further k-points of its own for the field's response): 2.4 min on 4 vCPUs (Intel Xeon 6975P-C).", "pydefect, finite-size charge corrections, 14 runs: 2 to 4 s each on 4 vCPUs (Intel Xeon), summing to 32 s.", "Its runs, timed or not, include those on the perfect crystal, and the semilocal search for the defect's structures."]}}